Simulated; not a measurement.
{"material": "amorphous C₆₆H₃₄ at 1.743 g/cm³", "nominal_atomic_percent": {"C": 66.0, "H": 34.0}, "how_its_cells_were_made": "Learned potentials (NEPs) cooled 6 melts of about 130 atoms (starting temperature 4000 K) at 35 to 140 K/ps, at the stated density. Of several coolings of each, the amorphous one of lowest energy was annealed by the learned potential PET-MAD. The amorphous ones were 6 from NEP89. VASP, in r²SCAN+rVV10 without spin, then relaxed each glass's atoms at 0 K. Springs hindered gas molecules from forming while it was hot. The density is an input. So fast a quench leaves far more dangling bonds than a real film has, and the composition may really crystallise or unmix.", "remarks": ["Some of these results are doubtful; see the notes after them."], "cell": "Number 3 of 6. One cell's values scatter about the glass's.", "atoms_in_the_cell": {"C": 85, "H": 44}, "structure": {"method": "A learned potential's quench, last relaxed in r²SCAN+rVV10 by our DFT code.", "cubic_cell_side_angstrom": 10.049, "positions_angstrom": {"C": [[7.89, 5.09, 9.9], [3.95, 7.23, 5.69], [8.69, 9.17, 5.79], [4.23, 6.49, 3.43], [8.02, 6.23, 3.56], [3.23, 3.51, 6.25], [1.21, 8.67, 5.3], [5.61, 2.01, 3.52], [7.3, 4.86, 6.81], [6.67, 5.69, 7.76], [4.32, 1.05, 0.28], [4.51, 6.14, 1.07], [6.59, 9.92, 7.0], [3.06, 8.55, 3.66], [9.83, 7.29, 8.66], [1.19, 5.94, 0.03], [1.61, 2.64, 2.89], [1.59, 8.58, 4.01], [0.07, 4.89, 8.21], [0.4, 7.11, 9.87], [7.89, 0.09, 6.45], [6.44, 8.62, 7.53], [2.08, 4.26, 5.68], [6.26, 3.21, 2.9], [3.86, 9.87, 3.92], [3.87, 3.49, 3.21], [4.23, 2.19, 3.6], [7.62, 2.48, 6.86], [4.03, 6.96, 2.12], [2.2, 1.35, 9.03], [7.4, 9.46, 1.01], [6.95, 5.02, 5.43], [5.04, 5.38, 3.79], [8.76, 10.05, 1.28], [1.76, 9.84, 7.21], [8.23, 8.89, 2.16], [9.09, 1.35, 1.74], [9.1, 7.75, 1.93], [0.18, 2.49, 7.87], [2.18, 8.79, 6.38], [1.88, 1.49, 3.85], [8.44, 1.34, 6.74], [9.82, 9.39, 0.5], [5.72, 0.99, 7.05], [2.46, 3.9, 3.18], [3.36, 8.22, 2.16], [1.26, 2.42, 8.73], [0.0, 9.35, 5.82], [2.74, 3.16, 0.24], [9.97, 8.07, 0.83], [6.22, 2.25, 6.84], [5.01, 6.33, 6.06], [4.07, 9.58, 0.09], [1.0, 4.81, 9.29], [3.73, 4.08, 7.58], [8.22, 3.74, 7.11], [7.1, 5.86, 9.13], [6.98, 2.77, 1.61], [2.45, 0.13, 8.36], [3.7, 7.38, 4.36], [3.1, 1.84, 9.98], [9.89, 6.24, 7.63], [3.33, 1.11, 3.85], [5.27, 9.75, 3.99], [5.11, 4.29, 2.73], [3.35, 8.11, 6.64], [3.16, 9.2, 1.24], [9.8, 1.37, 7.1], [5.63, 6.53, 7.31], [0.51, 0.26, 6.76], [4.02, 8.41, 7.87], [5.01, 4.91, 1.35], [1.76, 4.46, 4.4], [3.51, 9.34, 8.76], [0.44, 5.03, 4.04], [5.36, 7.86, 7.88], [6.14, 0.77, 3.8], [9.16, 6.64, 2.81], [8.41, 2.48, 1.87], [8.08, 5.18, 4.48], [9.52, 3.74, 7.7], [0.34, 6.02, 3.08], [5.65, 5.49, 5.09], [1.62, 3.53, 9.54], [9.33, 4.53, 4.64]], "H": [[5.0, 9.02, 0.18], [4.67, 0.87, 7.28], [3.81, 3.31, 8.33], [1.86, 5.89, 0.87], [7.21, 0.63, 3.82], [6.54, 10.03, 1.33], [6.96, 3.6, 0.9], [8.97, 3.35, 2.22], [0.1, 1.4, 1.95], [1.24, 6.43, 2.64], [5.69, 8.76, 4.12], [3.09, 4.88, 7.95], [0.57, 2.93, 2.96], [9.23, 8.17, 8.49], [5.33, 4.3, 0.52], [5.16, 1.35, 9.68], [8.12, 5.4, 0.86], [1.81, 2.3, 1.88], [0.26, 9.88, 9.71], [7.09, 6.77, 3.41], [0.7, 6.45, 6.96], [7.35, 8.04, 7.4], [4.05, 3.46, 5.54], [1.57, 1.77, 4.87], [8.24, 8.29, 5.34], [2.92, 2.47, 6.41], [7.86, 9.08, 3.16], [5.56, 3.09, 6.85], [4.46, 6.46, 0.03], [9.02, 6.29, 6.98], [1.39, 4.64, 6.41], [7.28, 8.85, 0.13], [4.72, 4.5, 7.48], [0.87, 8.67, 3.21], [7.02, 3.63, 3.55], [9.42, 3.64, 5.23], [8.3, 4.15, 9.59], [4.62, 1.22, 1.32], [6.48, 1.94, 1.13], [3.3, 3.82, 0.87], [6.7, 6.75, 9.6], [2.51, 10.01, 1.55], [2.29, 4.61, 2.37], [1.24, 0.66, 3.57]]}}, "density": {"method": "It's an input.", "g_per_cm3": 1.74}, "pressure": {"method": "The static pressure at that density, in r²SCAN+rVV10 by our DFT code.", "known_error": "It was within 1.5 GPa of VASP's in 19 films. It depends on the quench, and isn't a prediction of a deposited film's stress.", "gpa": 3.5}, "thermal_conductivity": {"method": "Calculated by the harmonic theory of Allen and Feldman, in r²SCAN+rVV10 without spin, by our plane-wave PAW DFT code. That relaxed the cell's atoms again at its volume, to 0.003 eV/Å, and found its force constants by perturbation theory, at 500 eV and the k-point (¼, ¼, ¼). They were interpolated to 4×4×4 wavevectors. The long-ranged forces of the Born charges are left out in this cell, where the filled and empty levels at that k-point, which may be a defect's, lie within 0.5 eV, and the levels there are smeared by 0.05 eV. A mode's diffusivity sums its couplings to the others by the heat flux, and we gave that sum's delta function a Gaussian's standard deviation of 2.5 meV, which is four spacings of the lower half of the modes. The modes have Bose–Einstein statistics, and the structure is frozen at every temperature. Anharmonicity, the long free paths of sound waves, any electrons' heat and a film's interfaces are left out.", "known_error": "It failed its check, and can read far too low. For 17 films of silicon nitride, silicon and carbon at room temperature, it gave a median 0.7 of the measured value, and 0.4 to 1.0 for eight in ten. It told them apart no better than one constant does. Hydrogenated silicon came out at a third of the measured value, and a bulk diamond-like carbon at under a tenth. Three carbon films read 0.8 to 1.5 at room temperature, and 0.4 to 0.9 at 100 K.", "at_300_k_w_per_m_k": 0.938, "along_x_y_and_z_at_300_k_w_per_m_k": [0.945, 1.2, 0.664], "by_temperature_w_per_m_k": {"100 K": 0.357, "150 K": 0.537, "200 K": 0.692, "250 K": 0.824, "300 K": 0.938, "400 K": 1.11, "500 K": 1.24, "600 K": 1.32}}, "notes_on_the_results": {"remarks": ["The cells together hold free molecules, which a real film might lose: 1 C3H8."]}, "run_times": ["r²SCAN+rVV10 relaxation, perturbation theory and Allen–Feldman sums in our DFT code (129 atoms): 560 s on 16 vCPUs (AMD EPYC)."]}